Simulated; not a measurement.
{"formula": "Hf2Mn3Al", "space_group": "R-3m", "property": "relaxed structure and formation energy", "method": {"name": "r²SCAN", "program": "dft", "known_error": "On magnetic metals in our tests, it missed measured formation enthalpies by 0.08 eV per atom and volumes by 2% on average. Its competing phases and elements may have used any of our builds. Put on one zero, their energies agreed within 0.13 meV per atom in nine of ten, but about one magnetic run in fifty ended in another state."}, "notes": ["A learned potential took the relaxation's first steps, and DFT finished it. No distortion of lower symmetry was looked for, except any that an order of spins or orbitals brings, so the crystal may be unstable against one.", "The values with spin–orbit coupling rest on a further run, with no atom moved and the spins started along c. All the others leave it out.", "The hull is built from a list of measured and predicted phases of these elements, in the same method. Most of those were relaxed by a learned potential and then loosely by DFT, which in a few left the potential's cell as it was.", "In our tests the cohesive energies of 22 transition metals missed by 0.4 eV per atom on average, and a compound carries its elements' errors in proportion.", "The states at the Fermi level are averaged over about 0.1 eV.", "The formation energy is relative to hcp Hf, antiferromagnetic δ-Mn (lower in r²SCAN than its usual form) and fcc Al.", "r²SCAN can give a metal moments that are too large, or that the real one lacks, and can choose the wrong order.", "r²SCAN's large moments on Mn made several metals' volumes over 5% too large in our tests."], "caution": "Some of these results are doubtful; see the notes after them.", "structure": {"cell": {"a": 5.161, "c": 12.721}, "sites": [["Hf", "6c", 0, 0, 0.379], ["Mn", "9d", 0.5, 0, 0.5], ["Al", "3a", 0, 0, 0]], "relaxed_in": "r²SCAN", "before_relaxation": {"source": "a calculated one from the Alexandria database", "space_group": "R-3m", "cell": {"a": 4.92, "c": 12.587}, "sites": [["Hf", "6c", 0, 0, 0.38], ["Mn", "9d", 0.5, 0, 0.5], ["Al", "3a", 0, 0, 0]]}}, "values": {"formation_energy_eV_per_atom": -0.277, "energy_above_hull_meV_per_atom": 14, "cohesive_energy_eV_per_atom": 4.61, "band_gap_eV": 0.0, "states_at_fermi_level_per_eV_per_atom": 0.78, "unenhanced_sommerfeld_coefficient_mJ_per_K2_per_mol_of_atoms": 1.85, "density_g_per_cm3": 9.32, "volume_Å3_per_atom": 16.3, "magnetic_order": "antiferromagnetic", "kind_of_order_is_decided_in_this_method": true, "net_moment_μB_per_formula_unit": 0.0, "formation_energy_with_spin_orbit_eV_per_atom": -0.281, "band_gap_with_spin_orbit_eV": 0.0, "states_at_fermi_level_with_spin_orbit_per_eV_per_atom": 0.78, "dimensions_of_bonding": 3, "is_polar": false, "nearest_neighbours_Å": {"Mn–Mn": 2.58, "Mn–Al": 2.59, "Hf–Mn": 3.0}, "neighbours": {"Hf": "9 Mn (6 at 3.00 and 3 at 3.08 Å), 3 Al at 3.04 Å and 4 Hf (1 at 3.08 and 3 at 3.20 Å)", "Mn": "4 Mn at 2.58 Å, 2 Al at 2.59 Å and 6 Hf (4 at 3.00 and 2 at 3.08 Å) [icosahedron]", "Al": "6 Mn at 2.59 Å and 6 Hf at 3.04 Å [icosahedron]"}, "lowest_mixture_of_other_formulas": [{"formula": "HfMn2", "space_group": "P6_3/mmc", "share_of_atoms": 0.667, "formation_energy_eV_per_atom": -0.192, "structure_is_from": "the Materials Project"}, {"formula": "Hf2MnAl3", "space_group": "P6_3/mmc", "share_of_atoms": 0.333, "formation_energy_eV_per_atom": -0.489, "structure_is_from": "Alexandria"}], "energy_above_that_mixture_meV_per_atom": 14}, "notes_on_the_results": {"notes": ["Another structure of this formula, one from OQMD in space group P6_3/mmc, lies 12 meV per atom below the crystal. That structure has a formation energy of −0.289 eV per atom and 16.2 Å³ per atom, and is listed with 12 atoms in its primitive cell. On its own mesh of k-points, that structure's gap is zero in r²SCAN.", "A non-collinear magnetic order, of which none was calculated, is likely to be lower.", "In its magnetic order, a distortion strains the crystal by up to 2.1% and shifts atoms by up to 0.02 Å, which is averaged out in the structure that is given."]}, "run_times": {"relaxation_and_ground_state": ["The learned potential PET-OMat, first guess at the structure, which DFT may not use (6 atoms): 9 s on 4 vCPUs (AMD EPYC).", "r²SCAN single point, 2 runs (6 atoms, spin-polarised): 19 s (5×5×5 k-mesh) and 19 s (7×7×7 k-mesh, light settings) on 4 vCPUs (AMD EPYC).", "r²SCAN relaxation, 5 runs (spin-polarised): from 7 s (6 atoms, 7×7×7 k-mesh, 4 steps) to 27 s (12 atoms, 196 k-points, 7 steps) on 16 vCPUs (AMD EPYC), summing to 78 s.", "r²SCAN single point, 6 runs (spin-polarised): from 10 s (6 atoms, 7×7×7 k-mesh, light settings) to 23 s (6 atoms, 1,024 k-points) on 4 vCPUs (AMD EPYC), summing to 91 s.", "r²SCAN single point, 7 runs (12 atoms, spin-polarised): from 11 s (200 k-points, light settings) to 24 s (480 k-points) on 16 vCPUs (AMD EPYC), summing to 1.7 min.", "r²SCAN single point with band energies (12 atoms, 480 k-points, bands at 356 k-points, spin-polarised): 65 s on 16 vCPUs (AMD EPYC).", "r²SCAN single point with density of states (12 atoms, 108 k-points, 864-point k-mesh for the density of states, spin-polarised): 24 s on 16 vCPUs (AMD EPYC).", "r²SCAN+SOC single point with density of states (12 atoms, 108 k-points, 864-point k-mesh for the density of states): 1.7 min on 16 vCPUs (AMD EPYC).", "Together these used 1.8 vCPU-hours."]}}